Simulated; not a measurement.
{"formula": "Sc2Co3Si", "space_group": "P6_3/mmc", "property": "orbital make-up of the electronic states", "method": {"name": "r²SCAN, with Löwdin's projections of the states", "program": "our DFT code", "known_error": "In our tests on 61 crystals, our DFT code and VASP agreed within 0.05 eV on a centre and 1 point on a share nine times in ten, but another choice of orbitals often changes a share by 10 to 60% of itself, and typically moves a centre by 0.1 eV, or by 0.3 for an early metal's d and 0.7 for a metal's p."}, "notes": ["Our DFT code projects the states on free atoms' orbitals, made orthogonal by Löwdin's method, and our own script averages over energy, so counts and shares are approximate.", "A shell's centre is the mean energy of the middle 80% of its filled states, over all its element's atoms, and its marks are the means around their 10% and 90% points. Its count includes its share of the bonds, so a formally empty shell has one too.", "Energies are from the Fermi level, and states are counted down to −12 eV, or −17 for Sc 3d and Si 3p. A shell may have gaps between its marks, so its centre is a mean and needn't be a level. Weight in a distant band can pull a mark far out, and the centre too.", "Densities of states are of both spins, and are converged to about 5%, except beside narrow peaks and in dips. Those at the Fermi level are averaged over about 0.1 eV, so beside a steep edge they take in its tail.", "The rest of the states lies in shells that aren't named, such as most elements' outer s, or in no orbital, as between the atoms. Most metals' empty p shells aren't projected on, so their neighbours' counts and shares take in part of that weight.", "The d shell of Sc is wide enough to take in part of the neighbours' states, so its weight in the filled states and at the Fermi level can be too high.", "The remaining notes are on the crystal's structure and ground state.", "r²SCAN puts the magnetic metals Cr, Fe and Co too low in energy beside many of their compounds, so one that has been made can seem unstable, most of all where that element is among its competing phases.", "r²SCAN can give a metal moments that are too large, or that the real one lacks, and can choose the wrong order."], "structure": {"cell": {"a": 4.911, "c": 7.949}, "sites": [["Sc", "4f", "1/3", "2/3", 0.0668], ["Co", "6h", 0.8282, 0.6564, 0.25], ["Si", "2a", 0, 0, 0]], "relaxed_in": "r²SCAN", "starting_structure": "a calculated one from the Materials Project"}, "values": {"filled_shells": {"Sc 3d": {"electrons_per_atom": 2.0, "centre_eV": -2.28, "lower_mark_eV": -5.1, "upper_mark_eV": -0.5}, "Co 3d": {"electrons_per_atom": 7.8, "centre_eV": -2.56, "lower_mark_eV": -4.2, "upper_mark_eV": -1.0}, "Si 3p": {"electrons_per_atom": 3.4, "centre_eV": -3.72, "lower_mark_eV": -6.0, "upper_mark_eV": -0.9}}, "states_at_the_fermi_level_per_eV_per_atom": 0.68, "mean_states_per_eV_per_atom_in_ranges_from_the_fermi_level": {"−1.5 to 0 eV": 0.73, "−0.3 to 0 eV": 0.56, "0 to 0.3 eV": 0.65, "0 to 1.5 eV": 1.06}, "shares_at_the_fermi_level_percent": {"Co 3d": 53, "Sc 3d": 27, "Si 3p": 7, "the rest": 13}, "states_at_the_fermi_level_per_eV_per_atom_of_its_element": {"Sc 3d": 0.55, "Co 3d": 0.73, "Si 3p": 0.28}}, "ground_state": {"method": "r²SCAN", "program": "our DFT code", "energy_above_hull_meV_per_atom": 15, "magnetic_order": "antiferromagnetic"}, "notes_on_the_results": {"notes": ["Within 1.5 eV of the Fermi level the density of states, per eV and atom and averaged over about 0.1 eV, is highest (1.59) at +1.45 eV. Within 1.5 eV of the Fermi level it is lowest (0.35) at −0.80 eV."]}, "run_times": {"this_property": ["Our DFT code, r²SCAN single point with density of states (12 atoms, 320 k-points, 2,304-point k-mesh for the density of states, spin-polarised): 64 s on 16 vCPUs (Intel Xeon)."]}}